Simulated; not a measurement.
{"film": "amorphous In–Ga–Zn oxide (In:Ga:Zn = 1:4:1)", "defect": "an oxygen vacancy", "method": "Plane-wave PAW DFT in VASP 6.6.1, with the potentials In_d, Ga_d_GW, Zn, O and H, at 450 eV, in a periodic amorphous cell of about 72 metal atoms, made self-consistent at the one k-point (¼, ¼, ¼). Each run begins with a rough one in PBEsol, which in a charged cell gives a BRMIX warning, as it starts from neutral atoms. Every run is a single point at a structure that r²SCAN relaxed in our DFT code, in a cell that a learned potential had quenched. A defect's structure is a minimum from a search about one site. It needn't be the lowest there, nor its charge the stable one. The cell has one defect for about 100 O, and a uniform background cancels any charge. Its O are matched to the perfect film's by the least movement, which also names any vacant site, and a distance from the defect is from the nearest of that site and its H. r²SCAN and LAK are meta-GGAs, and HSE06 is a screened hybrid. A quadrupole coupling, as NMR sees it, is C_Q = eQV_zz/h, where V_zz is the largest principal value in size of the electric field gradient at the nucleus, with the atoms at rest and no spin. η is that tensor's asymmetry, from 0 to 1, and near 1 the sign of C_Q means little. Q is 2.85783 for ²H, −25.58 for ¹⁷O, 772 for ¹¹⁵In, 107 for ⁷¹Ga and 122 for ⁶⁷Zn, in mb (Pyykkö, Mol. Phys. 116, 1328, 2018), the last good to 8%. The cores are frozen, so their polarisation is left out. The atoms described are any H, any hydroxyl's O, the nearest metal to any H on metal and, where electrons are trapped, the nearby metal or pair of metals whose spheres gain most s electrons in r²SCAN. Beside an H, those must also match the metals that hold the electrons in our DFT code. If that leaves no O or no metal, the most changed one is added, which is that within 4 Å whose 1s level the defect moves most, up or down. In, Ga and Zn count as bonded to O within 2.65, 2.35 and 2.5 Å, and to H within 2.45, 2.2 and 2.25, and H to O within 1.3.", "film's_making": "The film is modelled by 8 cubic, periodic and stoichiometric cells of 174 atoms, with no surface and no hydrogen of their own. A learned potential cooled each from a melt, at 10 K/ps from 1,900 to 700 K, at no pressure. r²SCAN relaxed the cells to zero pressure, though a cube keeps a shear stress of about 1 GPa, and aged them: it put a vacancy (neutral, and +2) or a proton at each O, or a hydride beside each metal atom, relaxed, undid that and relaxed again, and kept any form that was over 0.04 eV lower with no O–O or metal–metal bond. A wider search can still find lower ones. A sputtered or ALD film isn't made so, and its structure may differ.", "known_errors": "Against PySCF's r²SCAN with all electrons in 11 small molecules, the gradients at In, Ga and Zn were on average 10 to 12% too small with the usual potentials, and 2 to 4% with semicore ones, which free the next s and p shells. With either they were about 4% too small at O, and 3% too large at H. In four cells of amorphous InGaZnO₄, semicore potentials raised In's by 10%, Ga's by 9% and Zn's by 4%. No value here is corrected for that. In five defects' cells with the usual potentials, a cutoff of 600 eV or four k-points moved an element's in r²SCAN by under 1% on average. No larger cell was tried, and no second code has repeated a film.", "lab_check": "Against seven measured couplings of Zn, Ga and O in crystalline oxides and hydroxides, r²SCAN's median miss was 20%, which misses our bar of 15%, LAK's 20% and HSE06's 18%. r²SCAN's were 20 to 26% too small at three Ga, 43% at the one Zn, and up to 17% too large at three O. With semicore potentials, which we tried afterwards, its median miss was 18%. We found none at In or H, or in a film.", "series": "Quadrupole couplings: oxygen vacancies in amorphous In–Ga–Zn oxide (In:Ga:Zn = 1:4:1)", "cell": {"name": "cell 3, site 107", "atoms_with_no_defect": "In12 Ga48 Zn12 O102", "side_Å": 12.95, "film's_density_g/cm³": 5.53}, "charge": "+2", "metals_about_the_vacant_site_in_the_perfect_film": "Ga3", "atoms_within_4_Å_of_the_defect_or_described_below,_by_their_numbers_in_this_cell,_xyz_in_Å": "the vacant site: 0.00 0.00 0.00; O 129: -0.77 -1.12 0.89; Ga 40: -1.61 -0.31 -0.55; O 171: -0.33 -0.35 -1.94; Ga 55: 0.44 -0.38 2.21; Ga 23: 1.38 0.29 -1.84; O 112: 2.26 -0.53 -0.41; O 170: -2.56 1.05 0.45; O 74: 1.10 2.08 -1.91; O 78: -0.54 1.04 2.86; O 135: 2.16 0.11 2.43; Ga 45: 2.34 -2.40 -0.28; O 91: 0.25 3.34 0.46; O 108: 0.91 -3.05 -1.17; O 89: -2.83 -1.09 -1.65; Ga 37: -1.20 -2.61 2.16; In 11: -0.60 3.17 -1.61; O 103: 0.29 -2.01 3.07; Ga 50: 3.78 0.45 0.08; In 4: -1.84 2.51 2.22; O 121: -2.36 2.24 -2.08; In 8: -1.54 -1.62 -3.26; Ga 52: 2.11 3.31 0.73", "nuclei": [{"nucleus": "¹⁷O of atom 170", "is": "the most changed O within 4 Å", "neighbours_(and_how_many_O_each_metal_has)": "Ga at 1.93 Å (4 O), Ga at 1.94 Å (4 O), In at 2.33 Å (5 O), In at 2.41 Å (5 O)", "from_the_defect_Å": 2.8, "in_the_perfect_film": "Ga at 1.86 Å (4 O), Ga at 1.87 Å (4 O), In at 2.18 Å (5 O)", "moved_from_there_Å": 0.52, "in_the_perfect_film_in_r²SCAN": {"C_Q_MHz": 4.56, "η": 0.17}, "C_Q_MHz": {"r²SCAN": -2.1, "LAK": -2.03, "HSE06": 2.17}, "η": {"r²SCAN": 0.94, "LAK": 0.84, "HSE06": 0.97}}, {"nucleus": "⁷¹Ga of atom 40", "is": "the most changed metal within 4 Å", "neighbours": "O at 1.82, 1.86, 1.89 and 1.94 Å; nearest metal In at 3.01 Å", "from_the_defect_Å": 1.73, "in_the_perfect_film": "O at 1.81, 1.82, 1.86 and 1.87 Å; nearest metal Ga at 3.11 Å", "moved_from_there_Å": 0.41, "in_the_perfect_film_in_r²SCAN": {"C_Q_MHz": 11.0, "η": 1.0}, "C_Q_MHz": {"r²SCAN": 24.4, "LAK": 24.4, "HSE06": 25.2}, "η": {"r²SCAN": 0.69, "LAK": 0.7, "HSE06": 0.69}}], "other_atoms_within_4_Å": {"columns": "the atom (and its neighbours), its distance from the defect in Å, C_Q in MHz in the perfect film in r²SCAN, the same here in r²SCAN, LAK and HSE06, and η here in r²SCAN", "rows": ["O 129 (Ga3, was InGa2) 1.63 4.70 6.04 5.77 6.18 0.25", "O 171 (InGa2) 2.00 5.87 6.44 6.05 6.63 0.25", "Ga 55 (4 O) 2.28 -12.8 28.3 28.3 29.2 0.39", "Ga 23 (4 O) 2.31 25.7 20.4 20.2 20.9 0.11", "O 112 (Ga3) 2.36 6.07 5.33 5.00 5.52 0.22", "O 74 (InGaZn) 3.03 5.25 4.92 4.58 5.12 0.56", "O 78 (InGa2) 3.09 5.58 5.82 5.42 6.06 0.41", "O 135 (Ga2Zn) 3.25 -4.88 -4.89 -4.67 -5.04 0.72", "Ga 45 (4 O) 3.36 -9.8 -13.9 -13.8 -14.5 0.28", "O 91 (InGa2) 3.38 3.78 -3.04 -2.83 -3.19 0.90", "O 108 (InGaZn) 3.39 5.46 4.92 4.62 5.10 0.56", "O 89 (In2Ga) 3.45 5.42 4.48 4.12 4.73 0.93", "Ga 37 (4 O) 3.60 -19.7 29.4 29.7 30.2 0.79", "In 11 (5 O) 3.60 283 -195 -194 -205 0.93", "O 103 (Ga3) 3.68 5.24 3.68 3.39 3.85 0.14", "Ga 50 (4 O) 3.81 13.2 15.4 15.5 15.8 0.96", "In 4 (5 O) 3.82 -286 -349 -346 -368 0.75", "O 121 (InGaZn) 3.86 5.40 5.32 4.90 5.54 0.28", "In 8 (5 O) 3.96 96 206 203 216 0.44", "Ga 52 (4 O) 4.00 13.8 12.7 12.7 13.2 0.80"]}, "run_times": ["r²SCAN ground state, with core levels and field gradients, in VASP, 2 runs (173 to 174 atoms): 607 to 761 s each on 16 vCPUs (AMD EPYC, Intel Xeon).", "LAK ground state, with core levels and field gradients, in VASP (173 atoms): 785 s on 16 vCPUs (Intel Xeon).", "HSE06 ground state, with core levels and field gradients, in VASP (173 atoms): 5,766 s on 16 vCPUs (Intel Xeon)."]}